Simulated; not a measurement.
{"formula": "Pd8ZnAs2", "space_group": "Cm", "property": "plasma frequency and Fermi velocity", "method": {"name": "r²SCAN", "program": "The DFT code and BoltzTraP2 26.3.1", "known_error": "In our tests on 28 metals, its plasma frequencies missed the measured ones by 13% in the median and were mostly too high, most of all in the magnets Fe and FeSn, at 1.7 and 2.6 times the measured."}, "notes": ["BoltzTraP2 interpolated the bands from 996 irreducible k-points. The sums over the Fermi surface are at 300 K, without spin–orbit coupling. The plasma frequency is Drude's, unscreened. All electrons are taken to have one mean free path λ, which isn't calculated. Correlations that make electrons heavier are left out."], "structure": {"cell": {"a": 6.988, "b": 12.698, "c": 4.691, "beta": 126.24}, "sites": [["Pd", "2a", 0, 0, 0], ["Pd", "2a", 0.2308, 0, 0.7143], ["Pd", "4b", 0.1061, 0.3845, 0.7736], ["Pd", "4b", 0.3854, 0.1941, 0.07], ["Pd", "4b", 0.3965, 0.3322, 0.5457], ["Zn", "2a", 0.6357, 0, 0.3062], ["As", "4b", 0.1756, 0.1607, 0.3593]], "relaxed_in": "r²SCAN", "starting_structure": "a calculated one from the Alexandria database"}, "values": {"plasma_frequency_eV": 3.82, "rms_fermi_velocity_1e5_m_per_s": 4.27, "resistivity_times_mean_free_path_1e-16_ohm_m2": 15.1, "lowest_plasma_frequency_eV": 3.38, "highest_plasma_frequency_eV": 4.47, "resistivity_times_mean_free_path_along_best_axis_1e-16_ohm_m2": 11.5, "resistivity_times_mean_free_path_along_worst_axis_1e-16_ohm_m2": 18.5}, "ground_state": {"method": "r²SCAN", "program": "dft", "energy_above_hull_meV_per_atom": 47, "magnetic_order": "none"}, "notes_on_the_results": {"notes": ["The plasma frequency is 4.47 eV at 12° from c, 3.52 at 12° from the normal to the bc plane and 3.38 along b, with a root mean square of 3.82. On their own k-mesh, these sums have 0.47 states per eV and atom at the Fermi level.", "The resistivity times λ is 11.5 × 10⁻¹⁶ Ω m² at 15° from c, 17.4 at 15° from the normal to the bc plane and 18.5 along b, with a harmonic mean of 15.1."]}, "run_times": {"this_property": ["r²SCAN single point with band energies, 5 runs (11 atoms, 270 k-points): from 22 s (bands at 139 k-points) to 88 s (bands at 996 k-points) on 16 vCPUs (AMD EPYC), summing to 3.5 min.", "BoltzTraP2, band interpolation and Boltzmann transport, 3 runs (11 atoms, 5 bands): from 3 s (139 irreducible k-points) to 7 s (996 irreducible k-points) on 4 vCPUs (Intel Xeon), summing to 14 s.", "Together these used 57 vCPU-minutes."]}}